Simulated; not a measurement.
{"formula": "ZrP5", "space_group": "P2_1/m", "property": "relaxed structure and formation energy", "method": {"name": "r²SCAN", "program": "dft", "known_error": "On compounds other than oxides and halides in our tests, it missed measured formation enthalpies by 0.06 eV per atom and volumes by 1.6% on average. Its competing phases and elements may have used any of our builds. Put on one zero, their energies agreed within 0.13 meV per atom in nine of ten, but about one magnetic run in fifty ended in another state."}, "notes": ["A learned potential took the relaxation's first steps, and DFT finished it. No distortion of lower symmetry was looked for, except any that an order of spins or orbitals brings, so the crystal may be unstable against one.", "The hull is built from a list of measured and predicted phases of these elements, in the same method. Most of those were relaxed by a learned potential and then loosely by DFT, which in a few left the potential's cell as it was.", "In our tests the cohesive energies of 22 transition metals missed by 0.4 eV per atom on average, and a compound carries its elements' errors in proportion.", "The states at the Fermi level are averaged over about 0.1 eV.", "A label such as P1 counts that element's sites, in the structure's order.", "The formation energy is relative to ω-Zr (lower in r²SCAN than its usual form) and black P (measured enthalpies usually start from red P or else from white P, which lies higher).", "Our list of phases has no other structure of this formula, so none was compared."], "caution": "Some of these results are doubtful; see the notes after them.", "values": {"formation_energy_eV_per_atom": -0.47, "energy_above_hull_meV_per_atom": 82, "cohesive_energy_eV_per_atom": 4.24, "band_gap_eV": 0.0, "states_at_fermi_level_per_eV_per_atom": 0.24, "unenhanced_sommerfeld_coefficient_mJ_per_K2_per_mol_of_atoms": 0.57, "density_g_per_cm3": 3.76, "volume_Å3_per_atom": 18.13, "magnetic_order": "antiferromagnetic", "kind_of_order_is_decided_in_this_method": true, "net_moment_μB_per_formula_unit": 0.0, "dimensions_of_bonding": 3, "is_polar": false, "nearest_neighbours_Å": {"P–P": 2.18, "Zr–P": 2.71}, "neighbours": {"Zr": "8 P at 2.71 to 2.87 Å", "P1": "2 P at 2.20 Å (78° apart) and 2 Zr at 2.83 and 2.87 Å", "P2": "2 P at 2.18 and 2.22 Å (93° apart) and 2 Zr at 2.83 and 2.84 Å", "P3": "3 P (1 at 2.18, 1 at 2.19 and 1 at 2.20 Å) and 1 Zr at 2.71 Å"}, "lowest_mixture_of_other_formulas": [{"formula": "ZrP2", "space_group": "Pnma", "share_of_atoms": 0.5, "formation_energy_eV_per_atom": -1.085, "structure_is_from": "the Materials Project"}, {"formula": "P", "space_group": "P2/c", "share_of_atoms": 0.5, "formation_energy_eV_per_atom": -0.02, "lies_below_the_elements_reference": true}], "energy_above_that_mixture_meV_per_atom": 82}, "structure": {"cell": {"a": 4.757, "b": 9.08, "c": 5.142, "beta": 101.65}, "sites": [["Zr", "2e", 0.0113, 0.25, 0.1618], ["P", "2e", 0.7483, 0.25, 0.617], ["P", "4f", 0.2736, 0.0266, 0.9091], ["P", "4f", 0.3808, 0.0982, 0.5366]], "relaxed_in": "r²SCAN", "before_relaxation": {"source": "a calculated one from the Alexandria database", "space_group": "P2_1/m", "cell": {"a": 4.739, "b": 9.095, "c": 5.136, "beta": 101.51}, "sites": [["Zr", "2e", 0.0089, 0.25, 0.162], ["P", "2e", 0.7516, 0.25, 0.6165], ["P", "4f", 0.2708, 0.0264, 0.9112], ["P", "4f", 0.3793, 0.0984, 0.5354]]}}, "notes_on_the_results": {"notes": ["Through its 8 P, Zr shares edges with 2 Zr, and corners with 2 Zr.", "Only some starts reach its moments, and DFT often gives such a metal moments that the real one lacks, so this one's may not be real.", "It has no gap, as the valence and conduction bands overlap, by at least 0.53 eV."]}, "run_times": {"relaxation_and_ground_state": ["The learned potential PET-MAD, first guess at the structure, which DFT may not use (12 atoms): 12 s on 4 vCPUs (AMD EPYC).", "r²SCAN single point, 7 runs (12 atoms): from 9 s (168 k-points, light settings) to 13 s (48 k-points, spin-polarised) on 4 vCPUs, summing to 74 s.", "r²SCAN single point, 16 runs: from 8 s (12 atoms, 440 k-points) to 24 s (24 atoms, 224 k-points, spin-polarised) on 16 vCPUs, summing to 3.5 min.", "r²SCAN relaxation, 3 runs (spin-polarised): from 28 s (24 atoms, 96 k-points, 6 steps) to 38 s (12 atoms, 180 k-points, 8 steps) on 16 vCPUs (AMD EPYC), summing to 99 s.", "r²SCAN single point with band energies, 3 runs (24 atoms, 224 k-points, spin-polarised): from 26 s (bands at 17 k-points) to 62 s (bands at 175 k-points) on 16 vCPUs (AMD EPYC), summing to 2.0 min.", "Together these used 2.0 vCPU-hours."]}}